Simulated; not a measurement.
{"formula": "Nb2Mn3Fe", "space_group": "C2", "property": "relaxed structure and formation energy", "method": {"name": "r²SCAN", "program": "dft", "known_error": "On magnetic metals in our tests, it missed measured formation enthalpies by 0.08 eV per atom and volumes by 2% on average. Its competing phases and elements may have used any of our builds. Put on one zero, their energies agreed within 0.13 meV per atom in nine of ten, but about one magnetic run in fifty ended in another state."}, "notes": ["A learned potential took the relaxation's first steps, and DFT finished it. No distortion of lower symmetry was looked for, except any that an order of spins or orbitals brings, so the crystal may be unstable against one.", "In our tests the cohesive energies of 22 transition metals missed by 0.4 eV per atom on average, and a compound carries its elements' errors in proportion.", "The states at the Fermi level are averaged over about 0.1 eV.", "A label such as Mn1 counts that element's sites, in the structure's order.", "The formation energy is relative to bcc Nb, antiferromagnetic δ-Mn (lower in r²SCAN than its usual form) and ferromagnetic bcc Fe.", "r²SCAN puts the magnetic metals Cr, Fe and Co too low in energy beside many of their compounds, so one that has been made can seem unstable, most of all where that element is among its competing phases. In our tests, the formation energies of CoSb, Co₂P, Zr₂Co, HfCo₂, FeGe, FeSi and Cr₃Si lay about 0.1 to 0.2 eV per atom above measured ones, but those of Pt's alloys with Cr or Fe (CrPt₃, FePt, FePt₃ and Fe₃Pt) lay about as far below.", "A non-collinear magnetic order, of which none was calculated, may be lower.", "r²SCAN can give a metal moments that are too large, or that the real one lacks, and can choose the wrong order."], "values": {"formation_energy_eV_per_atom": -0.015, "energy_above_hull_meV_per_atom": 44, "cohesive_energy_eV_per_atom": 4.55, "band_gap_eV": 0.0, "states_at_fermi_level_per_eV_per_atom": 0.85, "unenhanced_sommerfeld_coefficient_mJ_per_K2_per_mol_of_atoms": 2.0, "density_g_per_cm3": 7.91, "volume_Å3_per_atom": 14.22, "magnetic_order": "antiferromagnetic", "kind_of_order_is_decided_in_this_method": true, "net_moment_μB_per_formula_unit": 0.0, "dimensions_of_bonding": 3, "is_polar": true, "nearest_neighbours_Å": {"Mn–Mn": 2.4, "Mn–Fe": 2.42, "Nb–Fe": 2.76}, "neighbours": {"Nb": "3 Fe (1 at 2.76, 1 at 2.90 and 1 at 3.02 Å), 9 Mn at 2.81 to 2.98 Å and 4 Nb (2 at 3.00, 1 at 3.05 and 1 at 3.07 Å)", "Mn1": "4 Mn (2 at 2.40 and 2 at 2.56 Å), 2 Fe at 2.48 Å and 6 Nb (2 at 2.81, 2 at 2.89 and 2 at 2.96 Å) [icosahedron]", "Mn2": "4 Mn (1 at 2.40, 2 at 2.45 and 1 at 2.56 Å), 2 Fe at 2.42 and 2.52 Å and 6 Nb at 2.83 to 2.98 Å [icosahedron]", "Fe": "6 Mn (2 at 2.42, 2 at 2.48 and 2 at 2.52 Å) and 6 Nb (2 at 2.76, 2 at 2.90 and 2 at 3.02 Å) [icosahedron]"}, "lowest_mixture_of_other_formulas": [{"formula": "NbMn2", "space_group": "P6_3/mmc", "share_of_atoms": 0.688, "formation_energy_eV_per_atom": -0.055, "structure_is_from": "the Materials Project"}, {"formula": "NbMnFe4", "space_group": "F-43m", "share_of_atoms": 0.25, "formation_energy_eV_per_atom": -0.086, "structure_is_from": "Alexandria"}, {"formula": "Nb", "share_of_atoms": 0.062}], "energy_above_that_mixture_meV_per_atom": 44}, "structure": {"cell": {"a": 8.569, "b": 4.903, "c": 4.966, "beta": 125.12}, "sites": [["Nb", "4c", 0.1272, 0, 0.8774], ["Mn", "2a", 0, 0.5184, 0], ["Mn", "4c", 0.2444, 0.2894, 0.4946], ["Fe", "2b", 0, 0.5307, 0.5]], "relaxed_in": "r²SCAN", "before_relaxation": {"source": "a calculated one from the Alexandria database", "space_group": "R-3m", "cell": {"a": 4.781, "c": 11.997}, "sites": [["Nb", "6c", 0, 0, 0.3762], ["Mn", "9d", 0.5, 0, 0.5], ["Fe", "3a", 0, 0, 0]]}}, "notes_on_the_results": {"notes": ["The hull is built from a list of measured and predicted phases of these elements, in the same method. Most of those were relaxed by a learned potential and then loosely by DFT, which in a few left the potential's cell as it was. Where a further search of such a phase's structure and magnetic order ended lower and lowers the hull, that result counts.", "The crystal's relaxation began in space group R-3m with 6 atoms in the primitive cell, and didn't keep that symmetry.", "Another structure of this formula, one from OQMD in space group P6_3/mmc, lies 10 meV per atom below the crystal. That structure has a formation energy of −0.025 eV per atom and 13.9 Å³ per atom, and is listed with 12 atoms in its primitive cell. On its own mesh of k-points, that structure's gap is zero in r²SCAN.", "Against the structure on which the magnetic orders were first compared, the lowest one's relaxation shifts atoms by up to 0.11 Å."]}, "run_times": {"relaxation_and_ground_state": ["The learned potential PET-OMat, first guess at the structure, which DFT may not use (6 atoms): 8 s on 4 vCPUs (AMD EPYC).", "r²SCAN single point, 8 runs (6 atoms, spin-polarised): from 14 s (5×5×5 k-mesh) to 27 s (8×8×8 k-mesh, light settings) on 4 vCPUs (AMD EPYC), summing to 2.8 min.", "r²SCAN relaxation, 5 runs (spin-polarised): from 6 s (6 atoms, 8×8×8 k-mesh, 6 steps) to 45 s (12 atoms, 240 k-points, 7 steps) on 16 vCPUs, summing to 1.8 min.", "r²SCAN single point, 18 runs: from 6 s (6 atoms, 432 k-points, light settings) to 90 s (6 atoms, 7×7×7 k-mesh, spin-polarised, light settings) on 4 vCPUs (AMD EPYC), summing to 6.5 min.", "r²SCAN single point, 11 runs (12 atoms, spin-polarised): from 7 s to 28 s (both of those: 216 k-points, light settings) on 16 vCPUs, summing to 2.8 min.", "r²SCAN single point with band energies (12 atoms, 500 k-points, bands at 372 k-points, spin-polarised): 70 s on 16 vCPUs (AMD EPYC).", "Together these used 2.2 vCPU-hours."]}}